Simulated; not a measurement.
{"formula": "TmPtGa", "space_group": "Pnma", "property": "plasma frequency and Fermi velocity", "method": {"name": "r²SCAN", "program": "Our DFT code and BoltzTraP2 26.3.1", "known_error": "In our tests on 28 metals, its plasma frequencies missed the measured ones by 13% in the median and were mostly too high, most of all in the magnets Fe and FeSn, at 1.7 and 2.6 times the measured."}, "notes": ["BoltzTraP2 interpolated the bands from 415 irreducible k-points. The sums over the Fermi surface are at 300 K, without spin–orbit coupling. The plasma frequency is Drude's, unscreened. All electrons are taken to have one mean free path λ, which isn't calculated. Correlations that make electrons heavier are left out.", "The remaining notes are on the crystal's structure and ground state.", "Tm is calculated as trivalent, with its 4f electrons held in the core, so their moment and levels are left out. Its PAW file is pslibrary's, regenerated with an added f projector that was set by agreement with VASP.", "The ground state's values with spin–orbit coupling are our DFT code's without it, plus the changes that VASP finds in r²SCAN, since our DFT code can't add it with our PAW files that hold 4f electrons in the core."], "caution": "The crystal's structure or ground state is in some doubt; see the notes after the results.", "values": {"plasma_frequency_eV": 4.3, "rms_fermi_velocity_1e5_m_per_s": 5.42, "resistivity_times_mean_free_path_1e-16_ohm_m2": 15.2, "lowest_plasma_frequency_eV": 3.49, "highest_plasma_frequency_eV": 4.78, "resistivity_times_mean_free_path_along_best_axis_1e-16_ohm_m2": 12.0, "resistivity_times_mean_free_path_along_worst_axis_1e-16_ohm_m2": 24.2}, "structure": {"cell": {"a": 6.767, "b": 4.378, "c": 7.589}, "sites": [["Tm", "4c", 0.014, 0.25, 0.1995], ["Pt", "4c", 0.2741, 0.25, 0.9023], ["Ga", "4c", 0.1738, 0.25, 0.5755]], "relaxed_in": "r²SCAN", "starting_structure": "a calculated one from the Materials Project"}, "ground_state": {"method": "r²SCAN", "program": "our DFT code", "energy_above_hull_meV_per_atom": 0, "magnetic_order_without_4f_moments": "none"}, "notes_on_the_results": {"notes": ["The plasma frequency is 4.78 eV along a, 4.52 along b and 3.49 along c, with a root mean square of 4.30. On their own k-mesh, these sums have 0.45 states per eV and atom at the Fermi level.", "The resistivity times λ is 12.0 × 10⁻¹⁶ Ω m² along a, 13.8 along b and 24.2 along c, with a harmonic mean of 15.2.", "The remaining notes are on the crystal's structure and ground state.", "Learned potentials relaxed some other structures of this formula and put them higher, and DFT didn't calculate them, so one may still be lower."]}, "run_times": {"this_property": ["Our DFT code, r²SCAN single point with band energies, 5 runs (12 atoms, 210 k-points): from 13 s (bands at 69 k-points) to 27 s (bands at 415 k-points) on 16 vCPUs (AMD EPYC), summing to 99 s.", "BoltzTraP2, band interpolation and Boltzmann transport, 3 runs (12 atoms, 8 bands): from 3 s (69 irreducible k-points) to 8 s (415 irreducible k-points) on 4 vCPUs (AMD EPYC), summing to 15 s.", "Together these used 27 vCPU-minutes."]}}